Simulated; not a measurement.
{"property": "adsorption energy", "adsorbate": "SiF4", "adsorbate_name": "silicon tetrafluoride", "adsorbate_formula": "F4Si", "surface": "bare Pt(111)", "series": ["Adsorption of the compounds SiX4 on bare Pt(111), changing the ligands", "Adsorption of SiF4 on the close-packed faces of bare metals, changing the metal"], "definition": "The energy of the slab with one adsorbate, less those of the relaxed clean slab and the free adsorbate, so that a negative one means binding. It has no zero-point, thermal or spin–orbit term.", "method": "Plane-wave PAW DFT, with a dipole correction and Gaussian smearing of 0.2 eV, extrapolated to none. r²SCAN+rVV10 relaxed the slabs at a cutoff of 570 eV with a Γ-centred 3×3 mesh. rev-vdW-DF2 and vdW-DF2 each relaxed the lowest structure and its references again, with no search of its own (so a looser form may be lower in it) and with the slab scaled to its own lattice, at 510 eV (570 for vdW-DF2). The free adsorbate is in a box, at Γ with 0.01 eV of smearing. The DFT code's cutoffs are the middle of a smooth edge, and its single points have its search for lower electronic states. The slab's runs have no spin.", "slab": "The slab was cut from the bulk crystal, with 4 atomic layers. The lowest 2 are held at the bulk's places. Its cell has 64 Pt, and one adsorbate on one side, which is 0.94 per nm².", "search": "The learned potential PET-MAD with D3 and another learned potential proposed poses from 208 starts and 48 further moves. DFT took a few steps in 10 trials, and went on to relax 4. The search was for the whole molecule, and didn't look for its reactions, whose products may lie much lower. Starts were put in contact, so a barrier may lie between the gas and a structure here.", "known_errors": "Against 16 measured energies of NH₃ and small organic molecules on Cu, Ag, Au and Pt, r²SCAN+rVV10 failed our check. It missed them by 0.22 eV on average (31% of their mean), always binding too strongly, and changes between like cases by 0.22 eV (42%). The other methods' errors in the energies were 11% in rev-vdW-DF2, 34% in vdW-DF2 and 55% in RPBE (4 cases). None of those adsorbates had F or Si. Against the RPA on its own structures, on Cu, Ru, Mo and TiN, r²SCAN+rVV10 bound molecules more strongly by 0.42 eV on average (44%, in 38 cases), and atoms and radicals by 0.45 eV (12%, in 17). rev-vdW-DF2 did so by 21% and 13%. In 70 random cases, two searches that were at least as thorough as this one differed by over 0.05 eV in five (by up to 1.2 eV, or about 50%), and in a sixth only one of them found a minimum with the molecule whole. So a lower structure is missed in a few per cent or more. In 25 cases, 1.3 to 2 times the area moved the energy by 0.02 eV on average (1%), and 0.19 at most. On ten metallic faces two more held layers moved CO's and O's energies by 0.06 eV on average (2%), and by 0.13 at most.", "notes": ["The energies here count from the unsheared slab, with the crystal's own stacking."], "adsorption_energy_eV": {"r²SCAN+rVV10": -0.35, "rev-vdW-DF2": -0.22, "vdW-DF2": -0.24}, "agreement": "The 3 functionals agree on the sign. They span 0.13 eV, or 37% of r²SCAN+rVV10's value.", "in_r²SCAN+rVV10": {"geometry": {"about": "A bond here is a distance within 0.4 Å of the sum of two covalent radii, or 0.3 Å with H.", "binding": "No atom of it is within bonding distance of the surface, and it has no ordinary hydrogen bond.", "pair_that_comes_nearest_to_a_bond_ang": {"adsorbate F to surface Pt": 3.11}, "height_of_its_lowest_F_over_the_outermost_Pt_ang": 3.1, "its_most_changed_bonds_free_and_adsorbed_ang": {"Si–F": [[1.559, 1.562], [1.559, 1.562], [1.559, 1.562], [1.559, 1.559]]}, "largest_move_in_the_slab_but_for_H_ang": {"Pt": 0.01}, "shortest_distance_to_its_periodic_images_ang": 8.54}, "parts_of_the_energy_eV": {"straining_the_slab": 0.0, "straining_the_adsorbate": 0.0, "joining_the_two_in_those_shapes": -0.35}, "rVV10's_term_within_the_whole_eV": -0.24, "bader_charges_e": {"net_on_the_adsorbate's_atoms": -0.04}, "dipole_of_the_free_adsorbate_debye": 0.0, "work_function_clean_and_covered_eV": [5.82, 5.71], "d_band_centre_of_the_clean_site_from_the_fermi_level_eV": {"Pt": -2.36}, "vibrations": {"about": "Harmonic and unscaled. The slab is fixed. Modes against the surface are rough, and those under 100 cm⁻¹ aren't listed.", "free_per_cm": [1028, 1026, 1025, 790, 381, 380, 380, 260, 259], "adsorbed_per_cm": [1021, 1008, 1008, 783, 376, 376, 366, 258, 258], "change_of_zero_point_energy_on_adsorption_eV": 0.01}, "structure": {"about": "In Å, from the slab's nearest atom, with z along the outward normal.", "cell_ang": [[11.102, 0.0, 0.0], [-5.551, 9.615, 0.0], [0.0, 0.0, 24.0]], "adsorbate": ["Si 0.00 1.59 3.61", "F -1.28 2.33 3.10", "F 1.28 2.33 3.10", "F 0.00 1.59 5.17", "F 0.00 0.11 3.10"], "nearest_atoms_of_the_slab": ["Pt 0.00 0.00 0.00", "Pt -1.39 2.41 0.00", "Pt 1.39 2.41 0.00", "Pt -2.78 0.00 0.01", "Pt 2.78 0.00 0.01", "Pt 0.00 4.81 0.01", "Pt 1.39 -2.40 0.00", "Pt -1.39 -2.40 0.00", "Pt -4.16 2.41 0.00", "Pt 4.16 2.41 0.00"]}}, "as_the_other_functionals_relaxed_it": {"rev-vdW-DF2": {"lattice_longer_by_percent": 0.7, "distance_from_its_F_to_Pt_ang": 3.32}, "vdW-DF2": {"lattice_longer_by_percent": 4.9, "distance_from_its_F_to_Pt_ang": 3.39}}, "orbital_levels_from_the_vacuum_eV": {"about": "An empty level within 1.2 eV of the vacuum is left out.", "r²SCAN+rVV10": {"free_adsorbate": {"highest_filled": -11.15}}}, "runs_below": "They are those on the slab with its adsorbate, and any that ran out of memory. The references' had like inputs, and are left out with their warnings. The first steps were stopped after six on purpose, which the DFT code can call a failure.", "run_times": ["relaxations with a learned potential, and not DFT (69 atoms): 15 s on one shared H100.", "search for poses with the learned potential PET-MAD-S 1.6.0 and D3 (69 atoms): 754 s on 16 vCPUs (AMD EPYC).", "r²SCAN+rVV10 first steps from several poses in the DFT code, 3 runs (69 atoms): 1,087 to 4,250 s each on 8 vCPUs (AMD EPYC, Intel Xeon).", "r²SCAN+rVV10 relaxation, 3 runs (69 atoms): 404 to 751 s each on 8 vCPUs (AMD EPYC).", "r²SCAN+rVV10 forces at displaced structures, for vibrations, in the DFT code (69 atoms): 8,135 s on 8 vCPUs (Intel Xeon).", "r²SCAN+rVV10 single point (69 atoms): 644 s on 8 vCPUs (AMD EPYC).", "rev-vdW-DF2 relaxation (69 atoms): 352 s on 8 vCPUs (AMD EPYC).", "rev-vdW-DF2 single point (69 atoms): 129 s on 8 vCPUs (Intel Xeon).", "vdW-DF2 relaxation (69 atoms): 322 s on 8 vCPUs (AMD EPYC).", "vdW-DF2 single point (69 atoms): 173 s on 8 vCPUs (AMD EPYC)."]}